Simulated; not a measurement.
{"material": "amorphous Si₈₃Zn₁₇ oxide", "family": "silicate glasses and oxynitrides", "design": {"base": "Si", "second": "Zn", "second_percent": 17, "third": null, "third_percent": 0, "fourth": null, "fourth_percent": 0, "nitrogen": 0}, "nominal_atomic_percent": {"O": 64.66, "Si": 29.33, "Zn": 6.01}, "method": "One cell of this glass, which learned potentials quenched from the melt and DFT then relaxed. One cell's values scatter about the glass's. Springs kept the hot anions from pairing. So fast a quench leaves more disorder than a real glass has, and the composition may really crystallise or unmix. VASP then calculated the cells in r²SCAN+rVV10 at one k-point, without spin. A learned potential proposes how the ions follow a strain or a field, and directions in which it slides are pinned. That can leave one cell's modulus a fifth too high. The moduli are Voigt's averages, an upper bound. Neighbours are counted within 1.32 times the cation's usual distance to its three nearest anions, and their means are over the cations. The mean bond length averages each kind of bond's median. The formation energy is from the elements' crystals and molecules, with no correction. The electrons' responses are plain r²SCAN's. The spectrum is of independent electrons on a finer mesh, with the empty bands raised by HSE06's shift. Tauc's line is fitted where α is 30,000 to 200,000 per cm, and no gap is given where it ends well below the cells' lowest transitions. The index is at 633 nm, from ε∞ in a finite field, with that spectrum's dispersion.", "check_against_measurements": {"summary": "Against measurements on dense films and bulk glasses of oxides and oxynitrides, this method's mean error, and its root-mean-square error in a change, were: density 1% low and 5% (45 cases); Young's modulus 18% low and 21% (29 cases); index 1% high and 3% (34 cases); dielectric constant κ 3% low and 37% (76 cases); Tauc gap 13% low and 23% (31 cases, and 1 with no value). Over amorphous materials of all sorts, they were 1% high and 2% for 50 bond lengths, and 1% high and 13% for 53 coordination numbers. No formation energy or thermal conductivity was compared.", "properties": {"density": {"bar": "met", "least_change_taken_as_resolved": "12%"}, "Young's modulus": {"bar": "missed, with an error in a change of 21% (23% among films), against a bar of 11% and 64% for predicting no change", "least_change_taken_as_resolved": "26%"}, "refractive index": {"bar": "missed, with an error in a change of 4.1% among films, against a bar of 3.5% and 19% for predicting no change", "least_change_taken_as_resolved": "7%"}, "dielectric constant κ": {"bar": "missed, with an error in a change of 37% (45% among films), against a bar of 15% and 90% for predicting no change", "least_change_taken_as_resolved": "45%"}, "Tauc gap": {"bar": "missed, with an error in a change of 23%, against a bar of 9% and 39% for predicting no change", "least_change_taken_as_resolved": "26%"}, "mean bond length": {"bar": "missed, with an error in a change of 2.7% among films, against a bar of 2% and 22% for predicting no change", "least_change_taken_as_resolved": "4%"}, "mean coordination number": {"bar": "missed, with an error in a change of 13% (15% among films), against a bar of 10% and 69% for predicting no change", "least_change_taken_as_resolved": "17%"}}}, "atoms_in_the_cell": {"O": 64, "Si": 29, "Zn": 6}, "density_g_per_cm3": 2.77, "youngs_modulus_gpa": 74.766, "mean_coordination": 4.057, "mean_bond_length_angstrom": 1.683, "formation_energy_ev_per_atom": -2.787, "static_dielectric_constant": 6.264, "refractive_index": 1.55, "tauc_gap_ev": 5.61, "bulk_modulus_gpa": 54.051, "shear_modulus_gpa": 29.448, "electronic_dielectric_constant": 2.374, "hse06_gap_between_levels_at_gamma_ev": 5.574, "failures": [], "structure_from_the_learned_potential": {"cubic_cell_side_angstrom": 11.04, "positions_angstrom": {"O": [[1.054, 10.267, 7.764], [4.431, 10.272, 10.417], [7.054, 5.936, 10.58], [5.284, 7.409, 9.16], [5.138, 1.169, 4.004], [10.905, 5.923, 9.831], [9.23, 6.526, 7.158], [8.879, 9.262, 4.245], [0.701, 6.184, 5.654], [4.39, 10.824, 1.845], [4.329, 6.283, 6.781], [7.729, 0.456, 3.987], [0.524, 2.252, 0.869], [2.84, 1.29, 6.065], [2.687, 1.142, 8.549], [4.671, 9.608, 3.963], [0.119, 7.945, 8.281], [7.835, 2.016, 8.095], [6.6, 9.368, 0.37], [4.138, 7.702, 1.367], [2.653, 3.348, 4.508], [9.114, 1.915, 10.51], [9.336, 2.653, 6.043], [0.29, 1.624, 7.36], [2.528, 3.627, 10.881], [9.276, 5.19, 5.267], [2.91, 5.341, 2.491], [4.693, 4.747, 9.779], [2.053, 8.299, 6.5], [7.301, 6.688, 4.878], [2.649, 0.587, 3.684], [7.476, 5.167, 2.793], [10.966, 4.61, 7.442], [0.286, 8.434, 4.53], [6.965, 2.668, 2.913], [9.41, 7.063, 3.117], [2.961, 2.773, 2.164], [0.351, 0.772, 9.793], [4.917, 0.25, 7.216], [6.879, 6.747, 7.302], [0.533, 1.761, 4.79], [2.832, 1.129, 0.211], [2.841, 6.185, 11.033], [7.035, 7.678, 2.35], [7.442, 4.423, 6.84], [6.973, 3.417, 10.032], [7.246, 10.218, 6.217], [2.605, 8.555, 9.099], [5.178, 8.701, 6.788], [6.795, 2.261, 5.625], [2.759, 7.331, 4.283], [4.959, 4.177, 3.536], [1.493, 7.434, 1.846], [2.118, 9.803, 0.917], [0.068, 3.383, 9.646], [9.706, 0.125, 5.798], [6.501, 9.863, 8.732], [5.684, 4.244, 1.098], [6.708, 0.823, 10.29], [8.973, 7.737, 9.992], [0.236, 8.438, 10.822], [10.711, 9.251, 2.182], [2.152, 4.962, 8.794], [4.494, 2.819, 7.525]], "Si": [[7.828, 6.659, 3.331], [6.117, 4.632, 10.628], [5.34, 7.228, 7.598], [7.863, 2.86, 6.685], [2.154, 2.436, 0.819], [0.88, 8.78, 1.195], [2.897, 6.682, 1.597], [3.389, 10.733, 0.556], [6.295, 4.101, 2.589], [6.669, 1.658, 4.136], [3.381, 3.966, 3.181], [8.395, 10.528, 5.101], [4.159, 0.018, 3.458], [10.559, 7.52, 9.724], [10.491, 1.534, 5.992], [10.099, 8.495, 3.503], [0.508, 4.738, 8.929], [3.109, 4.878, 10.119], [1.523, 8.742, 7.993], [7.673, 2.01, 9.725], [6.104, 10.345, 10.242], [2.152, 1.781, 4.715], [5.986, 10.098, 7.221], [3.778, 1.416, 7.364], [10.731, 2.076, 10.491], [1.455, 7.529, 5.177], [7.96, 5.891, 6.182], [1.133, 0.687, 8.374], [10.399, 5.638, 6.335]], "Zn": [[4.269, 4.52, 7.111], [7.568, 7.689, 0.422], [3.899, 7.965, 10.303], [7.862, 6.637, 8.923], [4.029, 8.295, 5.242], [5.49, 8.835, 2.199]]}}, "structure_relaxed_by_dft": {"cubic_cell_side_angstrom": 11.017, "positions_angstrom": {"O": [[1.072, 10.254, 7.741], [4.424, 10.237, 10.387], [7.051, 5.927, 10.55], [5.273, 7.399, 9.16], [5.121, 1.161, 3.998], [10.877, 5.915, 9.803], [9.202, 6.517, 7.137], [8.863, 9.226, 4.249], [0.695, 6.169, 5.63], [4.385, 10.8, 1.837], [4.294, 6.289, 6.772], [7.718, 0.449, 3.978], [0.528, 2.251, 0.882], [2.844, 1.267, 6.056], [2.684, 1.16, 8.543], [4.661, 9.576, 3.958], [0.118, 7.933, 8.247], [7.814, 2.002, 8.076], [6.591, 9.35, 0.388], [4.123, 7.695, 1.373], [2.649, 3.333, 4.508], [9.091, 1.913, 10.492], [9.31, 2.652, 6.028], [0.286, 1.633, 7.356], [2.534, 3.61, 10.847], [9.243, 5.177, 5.243], [2.895, 5.324, 2.491], [4.681, 4.748, 9.741], [2.058, 8.281, 6.472], [7.276, 6.682, 4.864], [2.634, 0.572, 3.673], [7.473, 5.143, 2.793], [10.929, 4.595, 7.419], [0.301, 8.423, 4.506], [6.939, 2.649, 2.882], [9.406, 7.041, 3.106], [2.98, 2.763, 2.16], [0.35, 0.763, 9.784], [4.921, 0.258, 7.227], [6.848, 6.731, 7.281], [0.53, 1.757, 4.785], [2.832, 1.127, 0.203], [2.824, 6.172, 11.015], [7.027, 7.651, 2.338], [7.42, 4.414, 6.835], [6.951, 3.412, 10.006], [7.234, 10.193, 6.208], [2.603, 8.52, 9.074], [5.162, 8.694, 6.788], [6.773, 2.262, 5.603], [2.767, 7.296, 4.259], [4.956, 4.18, 3.542], [1.474, 7.419, 1.845], [2.117, 9.782, 0.916], [0.072, 3.371, 9.626], [9.689, 0.121, 5.801], [6.512, 9.828, 8.726], [5.655, 4.258, 1.093], [6.681, 0.826, 10.273], [8.951, 7.734, 9.968], [0.248, 8.426, 10.785], [10.677, 9.251, 2.168], [2.146, 4.955, 8.765], [4.494, 2.825, 7.507]], "Si": [[7.824, 6.637, 3.322], [6.1, 4.631, 10.596], [5.316, 7.223, 7.596], [7.837, 2.851, 6.672], [2.159, 2.431, 0.821], [0.871, 8.769, 1.188], [2.883, 6.67, 1.605], [3.386, 10.71, 0.549], [6.281, 4.093, 2.578], [6.654, 1.648, 4.118], [3.378, 3.957, 3.186], [8.384, 10.5, 5.095], [4.147, 0.008, 3.449], [10.535, 7.512, 9.694], [10.468, 1.534, 5.987], [10.082, 8.481, 3.488], [0.501, 4.726, 8.904], [3.098, 4.873, 10.094], [1.526, 8.723, 7.963], [7.652, 2.004, 9.706], [6.098, 10.32, 10.227], [2.148, 1.764, 4.712], [5.986, 10.08, 7.221], [3.778, 1.418, 7.358], [10.707, 2.07, 10.484], [1.462, 7.506, 5.152], [7.927, 5.88, 6.166], [1.134, 0.693, 8.365], [10.37, 5.624, 6.31]], "Zn": [[4.245, 4.527, 7.118], [7.552, 7.663, 0.416], [3.891, 7.965, 10.303], [7.851, 6.63, 8.892], [4.033, 8.26, 5.236], [5.493, 8.819, 2.196]]}}, "run_times": ["melt and quench on the learned potential PET-MAD-S 1.6, 6 runs (99 atoms): 3,262 to 10,519 s each on 4 vCPUs (AMD EPYC, Intel Xeon).", "r²SCAN+rVV10 relaxation in VASP, 6 runs (99 atoms): 401 to 2,779 s each on 16 vCPUs (AMD EPYC, Intel Xeon).", "r²SCAN response to a field in VASP, 4 runs (99 atoms): 768 to 1,170 s each on 16 vCPUs (Intel Xeon).", "r²SCAN response to a field in VASP (again, by damped steps, as the Born charges had missed their sum rule), 2 runs (99 atoms): 854 to 1,179 s each on 16 vCPUs (AMD EPYC).", "r²SCAN+rVV10 force constants in VASP, 4 runs (99 atoms): 790 to 1,232 s each on 16 vCPUs (AMD EPYC, Intel Xeon).", "r²SCAN+rVV10 elastic constants in VASP, 6 runs (99 atoms): 1,498 to 4,752 s each on 16 vCPUs (AMD EPYC, Intel Xeon).", "HSE06 levels in VASP, 4 runs (99 atoms): 138 to 166 s each on 16 vCPUs (AMD EPYC, Intel Xeon).", "r²SCAN optical spectrum in VASP, 4 runs (99 atoms): 443 to 949 s each on 16 vCPUs (AMD EPYC, Intel Xeon)."]}